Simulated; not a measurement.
{"formula": "TlBr", "space_group": "Pm-3m", "property": "orbital make-up of the electronic states", "method": {"name": "r²SCAN+rVV10, with Löwdin's projections of the states", "program": "our DFT code", "known_error": "In our tests on 61 crystals, our DFT code and VASP agreed within 0.05 eV on a centre and 1 point on a share nine times in ten, but another choice of orbitals often changes a share by 10 to 60% of itself, and typically moves a centre by 0.1 eV, or by 0.3 for an early metal's d and 0.7 for a metal's p."}, "notes": ["Our DFT code projects the states on free atoms' orbitals, made orthogonal by Löwdin's method, and our own script averages over energy, so counts and shares are approximate.", "A shell's centre is the mean energy of the middle 80% of its filled states, over all its element's atoms, and its marks are the means around their 10% and 90% points. Its count includes its share of the bonds, so a formally empty shell has one too.", "Energies are from the valence-band top, and states are counted down to −17 eV. A shell may have gaps between its marks, so its centre is a mean and needn't be a level. Weight in a distant band can pull a mark far out, and the centre too.", "The shares of the highest filled and the lowest empty state are means over any states that are degenerate with them. Those within 0.3 eV can differ, since a flatter band nearby can outweigh that state.", "The rest of the states lies in shells that aren't named, such as most elements' outer s, or in no orbital, as between the atoms.", "These states are calculated without spin–orbit coupling, which would split Br 4p and Tl 6p.", "The remaining notes are on the crystal's structure and ground state.", "Without spin–orbit coupling, the gap in r²SCAN+rVV10 of a halide of Tl or Pb is typically about 10% too narrow.", "With spin–orbit coupling a gap in r²SCAN+rVV10 is usually too narrow, so it needn't be nearer the real one than the gap without."], "structure": {"cell": {"a": 3.946}, "sites": [["Tl", "1a", 0, 0, 0], ["Br", "1b", 0.5, 0.5, 0.5]], "relaxed_in": "r²SCAN+rVV10", "starting_structure": "a measured one from the Crystallography Open Database"}, "values": {"filled_shells": {"Tl 6s": {"electrons_per_atom": 1.9, "centre_eV": -3.88, "lower_mark_eV": -5.4, "upper_mark_eV": -0.8}, "Tl 6p": {"electrons_per_atom": 0.9, "centre_eV": null, "lower_mark_eV": null, "upper_mark_eV": -1.5}, "Br 4p": {"electrons_per_atom": 5.4, "centre_eV": -1.7, "lower_mark_eV": -3.7, "upper_mark_eV": -0.7}}, "shares_within_0.3_eV_of_the_valence_band_top_percent": {"Br 4p": 65, "Tl 6s": 32, "Tl 6p": 2, "the rest": 1}, "shares_within_0.3_eV_of_the_conduction_band_bottom_percent": {"Tl 6p": 84, "Br 4p": 3, "Tl 6s": 1, "the rest": 12}, "shares_of_the_highest_filled_state_percent": {"Br 4p": 64, "Tl 6s": 36}, "shares_of_the_lowest_empty_state_percent": {"Tl 6p": 81, "the rest": 19}}, "ground_state": {"method": "r²SCAN+rVV10", "program": "our DFT code", "energy_above_hull_meV_per_atom": 0, "magnetic_order": "none"}, "notes_on_the_results": {"notes": ["Part of Tl 6p lies far down, among the s bands, which pull its lower mark down to −14.1 eV, and can pull its centre too, which comes out at −4.48 eV, so neither is given as a value."]}, "run_times": {"this_property": ["Our DFT code, r²SCAN+rVV10 single point with density of states (2 atoms, 7×7×7 k-mesh, 14×14×14 k-mesh for the density of states): 5 s on 4 vCPUs (AMD EPYC)."]}}